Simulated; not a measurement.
{"formula": "Ag3ZnIn2", "space_group": "C2/c", "property": "orbital make-up of the electronic states", "method": {"name": "r²SCAN, with Löwdin's projections of the states", "program": "our DFT code", "known_error": "In our tests on 61 crystals, our DFT code and VASP agreed within 0.05 eV on a centre and 1 point on a share nine times in ten, but another choice of orbitals often changes a share by 10 to 60% of itself, and typically moves a centre by 0.1 eV, or by 0.3 for an early metal's d and 0.7 for a metal's p."}, "notes": ["Our DFT code projects the states on free atoms' orbitals, made orthogonal by Löwdin's method, and our own script averages over energy, so counts and shares are approximate.", "A shell's centre is the mean energy of the middle 80% of its filled states, over all its element's atoms, and its marks are the means around their 10% and 90% points. Its count includes its share of the bonds, so a formally empty shell has one too.", "In our tests against measurement (in arXiv:1505.05245 and arXiv:2007.11150), r²SCAN put the d states of Zn and Cd 1.6 to 3.2 eV too high.", "Energies are from the Fermi level, and states are counted down to −12 eV, or −17 for Zn 3d, In 5s and In 5p. A shell may have gaps between its marks, so its centre is a mean and needn't be a level. Weight in a distant band can pull a mark far out, and the centre too.", "Densities of states are of both spins, and are converged to about 5%, except beside narrow peaks and in dips. Those at the Fermi level are averaged over about 0.1 eV, so beside a steep edge they take in its tail.", "The rest of the states lies in shells that aren't named, such as most elements' outer s, or in no orbital, as between the atoms. Most metals' empty p shells aren't projected on, so their neighbours' counts and shares take in part of that weight.", "These states are calculated without spin–orbit coupling, which would split In 5p."], "values": {"filled_shells": {"Ag 4d": {"electrons_per_atom": 9.8, "centre_eV": -5.21, "lower_mark_eV": -6.2, "upper_mark_eV": -4.2}, "Zn 3d": {"electrons_per_atom": 10.0, "centre_eV": -7.8, "lower_mark_eV": -8.0, "upper_mark_eV": -7.2}, "In 5s": {"electrons_per_atom": 1.4, "centre_eV": -5.67, "lower_mark_eV": -8.6, "upper_mark_eV": -1.2}, "In 5p": {"electrons_per_atom": 2.6, "centre_eV": -3.34, "lower_mark_eV": -7.2, "upper_mark_eV": -0.6}}, "states_at_the_fermi_level_per_eV_per_atom": 0.27, "mean_states_per_eV_per_atom_in_ranges_from_the_fermi_level": {"−1.5 to 0 eV": 0.31, "−0.3 to 0 eV": 0.26, "0 to 0.3 eV": 0.26, "0 to 1.5 eV": 0.26}, "shares_at_the_fermi_level_percent": {"In 5p": 50, "In 5s": 12, "Ag 4d": 8, "the rest": 29}, "states_at_the_fermi_level_per_eV_per_atom_of_its_element": {"Ag 4d": 0.046, "Zn 3d": 0.006, "In 5s": 0.1, "In 5p": 0.41}}, "structure": {"cell": {"a": 7.281, "b": 7.26, "c": 9.256, "beta": 111.15}, "sites": [["Ag", "4e", 0, 0.1731, 0.25], ["Ag", "8f", 0.1954, 0.4173, 0.0657], ["Zn", "4e", 0, 0.5406, 0.25], ["In", "8f", 0.1136, 0.1605, 0.6029]], "relaxed_in": "r²SCAN", "starting_structure": "a calculated one from the Alexandria database"}, "ground_state": {"method": "r²SCAN", "program": "our DFT code", "energy_above_hull_meV_per_atom": 49, "magnetic_order": "none"}, "notes_on_the_results": {"notes": ["Within 1.5 eV of the Fermi level the density of states, per eV and atom and averaged over about 0.1 eV, is highest (0.39) at +1.20 eV. Within 1.5 eV of the Fermi level it is lowest (0.18) at +0.90 eV."]}, "run_times": {"this_property": ["Our DFT code, r²SCAN single point with density of states (12 atoms, 196 k-points, 1,352-point k-mesh for the density of states): 54 s on 16 vCPUs (AMD EPYC)."]}}